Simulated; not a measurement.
{"formula": "K3PaSe4", "space_group": "Cmmm", "property": "electric field gradients and quadrupole couplings", "method": {"name": "r²SCAN+rVV10", "program": "dft", "known_error": "In our tests on 74 crystals, 83 quadrupole couplings of various elements lay typically 10% from the measured ones, and within 25% four times in five, though small ones can be far off."}, "notes": ["The gradients are for atoms at rest. Vzz is the tensor's principal value of largest size. A coupling is the size of eQVzz/h, for the isotope's tabulated quadrupole moment Q (Stone, IAEA, INDC(NDS)-0833, 2021). A site's number counts its element's sites in the structure's order. The gradients are calculated with harder PAW data than usual, which can change the gradients at elements other than Pa by about a tenth.", "Spin–orbit coupling is left out, which can move the gradients at and beside Pa. In our tests it moved some heavy elements' by next to nothing, and Bi's in Bi₂Se₃ by over half.", "The remaining notes are on the crystal's structure and ground state.", "Few compounds of Pa have been made, so a missing competing phase is likelier than usual.", "The gap in r²SCAN+rVV10 is typically 20 to 30% too narrow, by our tests.", "With spin–orbit coupling a gap in r²SCAN+rVV10 is usually too narrow, so it needn't be nearer the real one than the gap without."], "caution": "Some of these results are doubtful; see the notes after them.", "values": {"sites": {"K1": {"Vzz_1e21_V_per_m2": -0.9, "asymmetry": 0.47, "isotope": "39K", "quadrupole_coupling_size_MHz": 1.31, "highest_NQR_line_MHz": 0.681}, "K2": {"Vzz_1e21_V_per_m2": -1.49, "asymmetry": 0.75, "isotope": "39K", "quadrupole_coupling_size_MHz": 2.18, "highest_NQR_line_MHz": 1.19}, "Pa": {"Vzz_1e21_V_per_m2": -27.6, "asymmetry": 0.84, "Vzz_axis": "along b (towards a neighbouring Se)"}, "Se1": {"Vzz_1e21_V_per_m2": -9.1, "asymmetry": 0.04}, "Se2": {"Vzz_1e21_V_per_m2": -2.43, "asymmetry": 0.11}}}, "structure": {"cell": {"a": 9.173, "b": 12.664, "c": 4.34}, "sites": [["K", "2a", 0, 0, 0], ["K", "4f", 0.25, 0.25, 0.5], ["Pa", "2b", 0.5, 0, 0], ["Se", "4h", 0.294, 0, 0.5], ["Se", "4i", 0, 0.288, 0]], "relaxed_in": "r²SCAN+rVV10", "starting_structure": "a calculated one from the Open Quantum Materials Database"}, "ground_state": {"method": "r²SCAN+rVV10", "program": "dft", "energy_above_hull_meV_per_atom": 34, "magnetic_order": "none"}, "notes_on_the_results": {"notes": ["Where the asymmetry is near 1, Vzz's sign and axis say little.", "The remaining notes are on the crystal's structure and ground state.", "The crystal lies 34 meV per atom above another structure of this formula, one built by analogy with a form of K₃USe₄, in space group P2/c."]}, "run_times": {"this_property": ["r²SCAN+rVV10 single point with electric field gradients (8 atoms, 144 k-points, 800 eV cutoff): 43 s on 4 vCPUs (AMD EPYC)."]}}